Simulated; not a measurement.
{"formula": "Cs2O2", "space_group": "Immm", "property": "point defect", "of": {"defect": "N on O's site"}, "method": {"name": "r²SCAN+rVV10 supercell at one k-point, searched from several starting structures in PBEsol, relaxed in VASP, given its energies by single points in our DFT code, corrected for its size, and set against HSE06's band edges", "program": "VASP 6.6.1 for the supercells' structures, with our DFT code for their energies, our DFT code for the band edges and the permittivity, our DFT code for the search for higher spins, and pydefect 0.10.1 for the correction", "known_error": "Twenty-four acceptors' levels were 0.26 eV from measured ones on average, and mostly too deep; formation energies were 0.5 eV off for Schottky and Frenkel pairs, nearly all in halides, and a like calculation of neutral oxygen vacancies was 0.8 eV off. All those tests but the oxygen vacancies' had VASP's energies for the supercells, and not our DFT code's. For those energies the cells weren't relaxed again in our DFT code, which would usually change the energies only slightly. A capture's relaxation and emission peak are more sensitive to that."}, "notes": ["Charges from +1 to −1 were calculated, in a supercell of 48 atoms whose images lie 9.8 Å apart. There, at one mean-value k-point, away from Γ, VASP relaxed twelve defect structures with PBEsol, and then, with r²SCAN+rVV10, the best at each charge that the defect held. A relaxation stops, often at its first step in the second functional, once it is predicted to gain under 4 meV more in the first or 8 meV in the second, and that gain is counted. One that runs out of steps may have up to 50 meV left. The size correction (after Kumagai and Oba) uses a static permittivity of 6.7 to 7.4 by axis.", "N₂ and O₂ are taken as no richer than at 1000 K and 1 bar, and all else is at 0 K.", "The remaining notes are on the crystal's structure and ground state.", "The gap in r²SCAN+rVV10 is typically 20 to 30% too narrow, by our tests."], "structure": {"cell": {"a": 4.258, "b": 6.384, "c": 7.483}, "sites": [["Cs", "4i", 0, 0, 0.2517], ["O", "4g", 0, 0.383, 0]], "relaxed_in": "r²SCAN+rVV10", "starting_structure": "a measured one from the Crystallography Open Database"}, "values": {"host_band_gap_eV": 3.22, "stable_charges": null, "transition_levels": [{"charges": "+1/0", "above_valence_band_eV": null, "below_conduction_band_eV": null}, {"charges": "0/-1", "above_valence_band_eV": 2.81, "below_conduction_band_eV": 0.42}], "formation_energy_with_fermi_level_at_valence_band_top_eV": {"+1": null, "0": 1.32, "-1": 4.12}, "formation_energy_with_fermi_level_in_mid_gap_eV": 1.32, "growth_for_these_energies": {"favours_the_defect": "most", "chemical_potentials_from_elements_at_0_K_eV": {"N": -1.03, "O": -1.31}, "in_equilibrium_with": ["N₂ gas at 1000 K and 1 bar", "solid Cs₂O from the Materials Project"]}, "unpaired_electrons": {"+1": null, "0": 1, "-1": 0}, "capture_of_a_carrier": {"charge_before": -1, "captures": "hole", "zero_phonon_line_eV": 2.81, "relaxation_energy_eV": 0.79, "mean_phonon_energy_meV": 88, "huang_rhys_factor": null, "classical_barrier_to_nonradiative_capture_eV": null, "emission_peak_if_radiative_eV": 2.02, "emission_width_at_300_K_eV": 0.64}}, "ground_state": {"method": "r²SCAN+rVV10", "program": "our DFT code", "energy_above_hull_meV_per_atom": 0, "magnetic_order": "none"}, "notes_on_the_results": {"notes": ["Aligned by the mean electrostatic potential, HSE06's valence-band top lies 0.76 eV below r²SCAN+rVV10's, and its conduction-band bottom 0.39 eV above r²SCAN+rVV10's, whose gap is 2.08 eV with the supercell's settings. Unless it is said below, a deep level stays put while those edges move, so its depth changes by that edge's shift.", "The formation energies and levels are from single points in our DFT code with r²SCAN+rVV10, at the same k-point, on the structures that VASP relaxed: the perfect cell's and the defect's at charges of +1, 0 and −1. The elements' energies are our DFT code's too, as the chemical potentials are. The structures, the spins, the orbitals that decide which states count and the relaxation that follows a capture are VASP's. So are r²SCAN's own gap and band edges above, and the energy by which the perfect crystal traps a carrier, which therefore compares only roughly with the energies here.", "At a charge of −1, it has 2 O at 1.42 to 1.46 Å, where O had 1 O at 1.49 Å, and lies 0.4 Å off the site, and one O atom has moved 3.3 Å towards the defect's site. At a charge of 0, with one unpaired electron and 57% of the atoms' spin on one N, it has 2 O at 1.33 to 1.38 Å, where O had 1 O at 1.49 Å, and lies 0.5 Å off the site, and one O atom has moved 3.5 Å towards the defect's site. At a charge of +1, it has 2 O at 1.26 to 1.30 Å, where O had 1 O at 1.49 Å, and one O atom has moved 3.2 Å towards the defect's site.", "Where a closed shell's last filled and first empty orbitals lay close in energy and were at least partly localised, our DFT code relaxed it in r²SCAN+rVV10 both without spin and as a triplet. For the charge of +1, where they lay 0.24 eV apart, the triplet puts a hole into the valence band, and so isn't counted as a state of the defect; its total energy is 0.49 eV higher than the closed shell's. No state with opposed spins and no net moment was sought.", "At a charge of −1 the defect can capture a hole from the valence-band top, which frees 2.81 eV. The atoms then move, by 4.4 amu^½ Å in mass-weighted distance, and give 0.79 eV to phonons, so the emission peaks at 2.02 eV. Of that relaxation, 0.34 eV is the correction for the cell's size, mostly for the ions' polarisation beyond it. The motion and its forces are only those within the cell. By the forces that set off that motion, the phonons' mean energy is 88 meV. That makes the band 0.62 eV wide at half its height in the cold, and 0.64 eV at 300 K. The classical barrier to capture and the Huang–Rhys factor are too sensitive to the small forces that were left on the initial structure to be given. Any error in HSE06's gap passes into these energies. Stiff modes rule the phonons' mean energy, and far softer ones the atoms' motion, so a Huang–Rhys factor made from that energy couldn't be trusted. The hole is taken from its band's edge, though by this method it first traps itself in this crystal, by 0.45 eV, which would lower the zero-phonon line by as much. In our tests in GaN, this method's emission peaks were 0.15 to 0.9 eV too low.", "This method gives each carrier all of its band edge's move from r²SCAN to HSE06, or none of it, though a carrier may really take a part. Carriers that several atoms near the defect share are given none, which may leave the calculated state too low at a charge of +1. So the energy at a charge of +1 turns on that, and isn't settled. That leaves the list of stable charges and the level (+1/0) unsettled.", "By this method, the last electron at a charge of −1 is bound hardly more deeply, if at all, than one that traps itself in the perfect crystal, which gains perhaps 1.21 eV with its self-interaction avoided. So it may belong or pass to the host, and that charge may not be stable. Only the nearest neighbours are listed, so longer bonds may be left out. HSE06 often makes so wide a gap too narrow, by a few tenths of an eV or, in the widest, by over 2 eV, so levels may lie further from one edge or both than is given, and one just inside the true gap may be missed. The edges' error also passes into the formation energies of charged states, and of those with a shallow or localised carrier.", "With two or more holes, this defect may have a lower structure than the search found, since the atoms around it can then bond or move in more ways than were tried. So the values that this is likeliest to change aren't given, and the others are for the structures that were found."]}, "run_times": {"this_property": ["Our DFT code, r²SCAN single point, 2 runs (4 atoms): 4 s (96 k-points) and 6 s (360 k-points) on 4 vCPUs (AMD EPYC).", "Our DFT code, r²SCAN single point with band energies, 3 runs (4 atoms, 96 k-points): from 4 s (bands at 15 k-points) to 7 s (bands at 126 k-points) on 4 vCPUs (AMD EPYC), summing to 15 s.", "Our DFT code, HSE06 single point with band energies (4 atoms, 108 k-points, bands at 2 k-points): 27 s on 16 vCPUs (Intel Xeon).", "Our DFT code, r²SCAN single point with band energies (4 atoms, 192 k-points, bands at 4 k-points): 3 s on 4 vCPUs (AMD EPYC 9R45).", "Our DFT code, r²SCAN DFPT Γ-point phonons, permittivity and Born charges with their ground state (4 atoms, 160 k-points, further k-points of its own for the field's response): 28 s on 4 vCPUs (Intel Xeon 6975P-C).", "pydefect, finite-size charge corrections, 13 runs: 1 to 4 s each on 4 vCPUs, summing to 33 s.", "Our DFT code, r²SCAN+rVV10 relaxation of a supercell's atoms, to compare its spins, 2 runs (48 atoms, 1 k-point): 4.0 min (4 steps) and 8.7 min (spin-polarised, 5 steps) on 4 vCPUs (Intel Xeon).", "Our DFT code, r²SCAN+rVV10 single point, 4 runs (48 atoms, 1 k-point): from 15 s to 23 s (spin-polarised) on 4 vCPUs (Intel Xeon), summing to 70 s.", "Our DFT code, r²SCAN+rVV10 single point with band energies (4 atoms, 192 k-points, bands at 4 k-points): 4 s on 4 vCPUs (Intel Xeon).", "Its runs, timed or not, include those on the perfect crystal, and any on an element, but not those behind its hull of competing phases."]}}